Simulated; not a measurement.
{"formula": "Cs2CeBi2Se6", "space_group": "C2/m", "property": "Bader charges", "method": {"name": "r²SCAN+rVV10, with Bader's analysis of the density", "program": "our DFT code", "known_error": "In our tests on over 100 crystals, our DFT code's and VASP's mean charges of an element differed by 0.01 e in the median, and by about 0.3 e at most, in perchlorates, where our DFT code's match a calculation with all the electrons."}, "notes": ["A Bader charge is not an oxidation state: in a salt it's usually smaller, and in an alloy it also counts how the atoms share the space.", "Our own script averages the atoms' charges, and gives any maximum of the density on a bond between two like atoms of a non-metal or metalloid to those atoms.", "The values leave out spin–orbit coupling.", "The remaining notes are on the crystal's structure and ground state.", "r²SCAN leaves the 4f electron of trivalent Ce at the Fermi level, which can make an insulator a metal. A partly filled 4f shell has several states in r²SCAN, and a calculation can end in one that is up to 0.1 eV per atom above the lowest."], "caution": "The crystal's structure or ground state is in some doubt; see the notes after the results.", "structure": {"cell": {"a": 7.308, "b": 12.688, "c": 8.862, "beta": 106.58}, "sites": [["Cs", "4g", 0, 0.1694, 0], ["Ce", "2c", 0, 0, 0.5], ["Bi", "4h", 0, 0.3321, 0.5], ["Se", "4i", 0.2608, 0, 0.312], ["Se", "8j", 0.2285, 0.1624, 0.6891]], "relaxed_in": "r²SCAN+rVV10", "starting_structure": "a calculated one from the Alexandria database"}, "values": {"mean_charges_e": {"Cs": 0.8, "Ce": 1.85, "Bi": 1.19, "Se": -0.97}, "mean_basin_volumes_Å3": {"Cs": 39.0, "Ce": 19.7, "Bi": 23.8, "Se": 37.9}}, "ground_state": {"method": "r²SCAN+rVV10", "program": "our DFT code", "energy_above_hull_meV_per_atom": 17, "magnetic_order": "none"}, "notes_on_the_results": {"notes": ["The basins leave out 5% of the cell, where the density is under 0.001 electrons per bohr³.", "The remaining notes are on the crystal's structure and ground state.", "Spin–orbit coupling narrows the gap in r²SCAN+rVV10 little, if at all. In our tests on such compounds of Pb, Bi or Po, that gap was typically 20 to 30% narrower than HSE06's, which may itself be too wide.", "Its Ce comes out tetravalent, with no moment, which is doubtful in a compound without N, O, F or Cl: in our tests Ce was trivalent in all 30 such compounds that had a gap and a measured structure, though most of their formulas ask for that. So the real crystal, if it exists, may have moments on Ce, and then a narrower gap or none, whatever the method's usual error."]}, "run_times": {"this_property": ["Our DFT code, r²SCAN+rVV10 single point with Bader charges (11 atoms, 100 k-points): 13 s on 16 vCPUs (AMD EPYC)."]}}